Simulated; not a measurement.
{"series": "WOF4* + SiH3* → WOF3* + SiH3F*, on the clean faces of conductors", "what_changes": "the face", "about": "These values are gathered from the members' own records, and the series may have further members that aren't given here. A pair of members is compared in the methods that have both. The methods disagree on it if two put it in opposite orders, each by more than any stated margin, and it's otherwise too close to tell if one is within that margin. Signs are counted likewise. A percentage is null where the mean size is within the margin. Agreement between methods doesn't show that they're right.", "quantities": [{"quantity": "the reaction's energy, in eV", "methods_and_checks": ["Plane-wave PAW DFT. rev-vdW-DF2 made the structures and vibrations, from starts that learned potentials proposed, and r²SCAN+rVV10, optB88-vdW and RPBE are single points on those structures. optB88-vdW is close kin to rev-vdW-DF2, so their agreement shows little, and RPBE has no dispersion, so it binds large fragments too weakly. A star marks what is adsorbed. Each fragment is alone in its cell on a clean face, where a film that grows is crowded and rough. Energies are electronic, with no zero-point energy unless they say so. Against 9 binding energies of H, O and small molecules on Ru, Rh and Ir, derived from measurements, the mean absolute error was 0.33 eV (29% of the mean size) in rev-vdW-DF2, 0.49 (43%) in r²SCAN+rVV10, 0.33 (29%) in optB88-vdW and 0.29 (25%) in RPBE. In rev-vdW-DF2, all of them were too strong. RPBE's error is mostly that of NH₃ and two alkanes, which it binds too weakly or not at all. In rev-vdW-DF2, 7 differences between them of over 0.2 eV (0.61 on average) were 25% off, and 100% had the right sign. So rev-vdW-DF2 missed our pass mark (0.2 eV and 25%, with differences under 50% off and 85% right in sign). Trends between faces are barely tested. No measured case had a halogen, a precursor or a large ligand, or was on Mo or a compound. In all 26 whole reactions that were checked against tabulated enthalpies (of metal halides, carbonyls and RuO₄), all four methods put the way from the gaseous precursor to the film too far uphill, by a mean 1.6 to 1.9 eV a molecule (47% to 57% of the mean size). Their spread doesn't show this error, and how it's shared among the steps is unknown."], "members": [{"member": "W(110)", "rev-vdW-DF2": -1.07, "r²SCAN+rVV10": -1.16, "optB88-vdW": -1.02, "RPBE": -1.21}, {"member": "tetragonal WSi₂(112)", "note": "WOF4* is taken as it lands from the gas, with no full bond from its W to the slab. A form with one may be much lower, and may be the one in which it lands on another face. SiH3F* is taken as it lands from the gas, with no full bond from its Si to the slab. A form with one may be much lower, and may be the one in which it lands on another face. ", "rev-vdW-DF2": -1.19, "r²SCAN+rVV10": -1.4, "optB88-vdW": -1.13, "RPBE": -0.63}], "agreement": {"margin": 0.05, "all methods but RPBE": {"on_each_member's_sign": {"agree": 2, "disagree": 0}, "on_each_pair's_order": {"agree": 1, "disagree": 0}}, "all methods": {"on_each_member's_sign": {"agree": 2, "disagree": 0}, "on_each_pair's_order": {"agree": 0, "disagree": 1}}, "r²SCAN+rVV10 against rev-vdW-DF2": {"on_each_member's_sign": {"agree": 2, "disagree": 0}, "on_each_pair's_order": {"agree": 1, "disagree": 0}, "mean_difference": -0.15, "mean_absolute_difference_as_percent_of_the_mean_size": 13.3, "mean_absolute_difference_in_changes_between_members_as_percent_of_their_mean_size": 100.0}, "optB88-vdW against rev-vdW-DF2": {"on_each_member's_sign": {"agree": 2, "disagree": 0}, "on_each_pair's_order": {"agree": 1, "disagree": 0}, "mean_difference": 0.055, "mean_absolute_difference_as_percent_of_the_mean_size": 4.9, "mean_absolute_difference_in_changes_between_members_as_percent_of_their_mean_size": 8.3}, "RPBE against rev-vdW-DF2": {"on_each_member's_sign": {"agree": 2, "disagree": 0}, "on_each_pair's_order": {"agree": 0, "disagree": 1}, "mean_difference": 0.21, "mean_absolute_difference_as_percent_of_the_mean_size": 31.0, "mean_absolute_difference_in_changes_between_members_as_percent_of_their_mean_size": 583.3}}}, {"quantity": "the barrier, as the rise from the reactants to the highest of them, the top and the products, in eV", "methods_and_checks": ["Plane-wave PAW DFT. rev-vdW-DF2 made the structures and vibrations, from starts that learned potentials proposed, and r²SCAN+rVV10, optB88-vdW and RPBE are single points on those structures. optB88-vdW is close kin to rev-vdW-DF2, so their agreement shows little, and RPBE has no dispersion, so it binds large fragments too weakly. A star marks what is adsorbed. Each fragment is alone in its cell on a clean face, where a film that grows is crowded and rough. Energies are electronic, with no zero-point energy unless they say so. Against 15 barriers of small molecules on Ru, Rh, Ir and NiAl, derived from measurements (three are those of functionals that match molecular beams, one of them RPBE), the mean absolute error was 0.41 eV (46% of the mean size) in rev-vdW-DF2, 0.50 (55%) in r²SCAN+rVV10, 0.35 (39%) in optB88-vdW and 0.16 (18%) in RPBE. On average rev-vdW-DF2 put the 7 from the gas 0.56 eV (77%) too low, the 5 splittings on the surface 0.29 eV (31%) too low and the 3 recombinations 0.28 eV (22%) too high. In rev-vdW-DF2, 29 differences between them of over 0.2 eV (0.87 on average) were 58% off, and 86% had the right sign. So rev-vdW-DF2 missed our pass mark (0.2 eV and 25%, with differences under 50% off and 85% right in sign). RPBE met it. Trends between faces are barely tested. No measured case had a halogen, a precursor or a large ligand, or was on Mo or a silicide. In all 26 whole reactions that were checked against tabulated enthalpies (of metal halides, carbonyls and RuO₄), all four methods put the way from the gaseous precursor to the film too far uphill, by a mean 1.6 to 1.9 eV a molecule (47% to 57% of the mean size). Their spread doesn't show this error, and how it's shared among the steps is unknown."], "members": [{"member": "W(110)", "rev-vdW-DF2": 0.55, "r²SCAN+rVV10": 0.59, "optB88-vdW": 0.56, "RPBE": 0.59}, {"member": "tetragonal WSi₂(112)", "note": "On the lowest proposed path DFT couldn't converge this step's saddle, so the barrier is only an estimate, which may be too high or too low. WOF4* is taken as it lands from the gas, with no full bond from its W to the slab. A form with one may be much lower, and may be the one in which it lands on another face. SiH3F* is taken as it lands from the gas, with no full bond from its Si to the slab. A form with one may be much lower, and may be the one in which it lands on another face. ", "r²SCAN+rVV10": 0.03, "optB88-vdW": 0.28, "RPBE": 0.6}]}]}